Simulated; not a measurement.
{"formula": "LaNiSn3", "space_group": "I4mm", "property": "Bader charges", "method": {"name": "r²SCAN, with Bader's analysis of the density", "program": "our DFT code", "known_error": "In our tests on over 100 crystals, our DFT code's and VASP's mean charges of an element differed by 0.01 e in the median, and by about 0.3 e at most, in perchlorates, where our DFT code's match a calculation with all the electrons."}, "notes": ["Sites are numbered by element in the order of the structure's list, and are given only where an element's atoms differ by 0.05 e or more.", "A Bader charge is not an oxidation state: in a salt it's usually smaller, and in an alloy it also counts how the atoms share the space.", "Our own script averages the atoms' charges, and gives any maximum of the density on a bond between two like atoms of a non-metal or metalloid to those atoms.", "Electrons between the atoms, as in an electride, count as an atom's unless the density has a maximum there.", "The values leave out spin–orbit coupling."], "structure": {"cell": {"a": 4.782, "c": 10.527}, "sites": [["La", "2a", 0, 0, 0], ["Ni", "2a", 0, 0, 0.3209], ["Sn", "2a", 0, 0, 0.5562], ["Sn", "4b", 0, 0.5, 0.2384]], "relaxed_in": "r²SCAN", "starting_structure": "a calculated one from the Open Quantum Materials Database"}, "values": {"mean_charges_e": {"La": 1.46, "Ni": -0.58, "Sn": -0.3}, "charges_of_unlike_sites_e": {"Sn1": -0.51, "Sn2": -0.19}, "mean_basin_volumes_Å3": {"La": 24.4, "Ni": 16.5, "Sn": 26.5}}, "ground_state": {"method": "r²SCAN", "program": "our DFT code", "energy_above_hull_meV_per_atom": 61, "magnetic_order": "none"}, "notes_on_the_results": {"notes": ["The remaining notes are on the crystal's structure and ground state.", "The crystal lies 61 meV per atom above another structure of this formula, one from OQMD in space group Cmmm."]}, "run_times": {"this_property": ["Our DFT code, r²SCAN single point with Bader charges (5 atoms, 864 k-points): 21 s on 4 vCPUs (AMD EPYC)."]}}